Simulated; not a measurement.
{"formula": "Sc2IrPdIn4", "space_group": "Amm2", "property": "Mössbauer parameters", "of": {"nucleus": "193Ir"}, "method": {"name": "r²SCAN", "program": "dft", "known_error": "These runs use's own PAW data, which differ from the ground state's."}, "notes": ["Spin–orbit coupling is left out, which can move the gradients at and beside Ir and In. In our tests it moved some heavy elements' by next to nothing, and Bi's in Bi₂Se₃ by over half."], "values": {"sites": {"Ir": {"isomer_shift_mm_per_s": 0.1, "quadrupole_splitting_mm_per_s": 1.16, "Vzz_1e21_V_per_m2": 7.53, "asymmetry": 0.0, "Vzz_axis": "along a"}}}, "structure": {"cell": {"a": 7.748, "b": 4.206, "c": 10.058}, "sites": [["Sc", "2a", 0, 0, 0], ["Sc", "2b", 0.5, 0, 0.1462], ["Ir", "2a", 0, 0, 0.3001], ["Pd", "2b", 0.5, 0, 0.8591], ["In", "4c", 0.201, 0, 0.7153], ["In", "4c", 0.2996, 0, 0.4398]], "relaxed_in": "r²SCAN", "starting_structure": "a calculated one from the Open Quantum Materials Database"}, "ground_state": {"method": "r²SCAN", "program": "dft", "energy_above_hull_meV_per_atom": 58, "magnetic_order": "none"}, "notes_on_the_results": {"notes": ["The parameters are for atoms at rest. Velocities are for the γ ray of 73 keV. The splitting has the sign of eQVzz, for the ground level's tabulated quadrupole moment Q of +751 mb (Stone, IAEA, INDC(NDS)-0833, 2021).", "By Löwdin's projections in the DFT code, Ir's d orbitals hold 8.22 electrons, and dxy + dx²−y² − (dxz + dyz)/2 − dz² is +0.07, with z along the axis of Vzz. These counts move charge from anions to cations, so they compare only between sites with like neighbours, and to about 0.03 electron. A positive imbalance makes Vzz more positive, but uneven p orbitals, which aren't counted, often outweigh it.", "The isomer shift is against Ir metal, from the density at the nucleus by a straight line that is fitted to the measured shifts of 7 sites. So few sites make the known error itself unsure, and five of them are complex ions, which we calculated in salts of our own choice."]}, "run_times": {"this_property": ["r²SCAN single point with electric field gradients (8 atoms, 2,520 k-points): 4.3 min on 4 vCPUs (Intel Xeon).", "r²SCAN single point with electric field gradients on a coarser k-mesh as a check (8 atoms, 1,344 k-points): 97 s on 4 vCPUs (Intel Xeon).", "r²SCAN single point (8 atoms, 540 k-points): 84 s on 4 vCPUs (Intel Xeon).", "Together these used 29 vCPU-minutes."]}}